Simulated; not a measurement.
{"formula": "C10H10Cl2N6O", "space_group": "P-1", "property": "spin–orbit splittings at the band edges", "method": {"name": "r²SCAN with spin–orbit coupling", "program": "dft", "known_error": "In our tests on 11 semiconductors with no atom heavier than tellurium, r²SCAN's split-off energies were typically 5% under the measured ones (in Carrier and Wei, arXiv:cond-mat/0403409), while its gaps are usually too narrow, and its spin splittings have had only one test against measurement (Sakano et al., arXiv:1205.3005)."}, "notes": ["The bands, and so the gap, were made self-consistent with spin–orbit coupling, with no atom moved.", "The crystal has an inversion, which with time reversal keeps every level twofold, so no band's spins are split.", "Coordinates of k are in the reciprocal axes of the conventional cell.", "The remaining notes are on the crystal's structure and ground state.", "In a crystal of molecules, the gap in r²SCAN+rVV10 was typically 35 to 45% narrower than by G₀W₀ in our tests."], "structure": {"cell": {"a": 7.295, "b": 7.397, "c": 12.006, "alpha": 95.37, "beta": 92.89, "gamma": 112.03}, "sites": [["C", "2i", 0.0818, 0.0453, 0.3699], ["C", "2i", 0.092, 0.1152, 0.6645], ["C", "2i", 0.1004, 0.2479, 0.4029], ["C", "2i", 0.0951, 0.3311, 0.9236], ["C", "2i", 0.152, 0.3658, 0.038], ["C", "2i", 0.1916, 0.4734, 0.8552], ["C", "2i", 0.3008, 0.5393, 0.0873], ["C", "2i", 0.3044, 0.1469, 0.6732], ["C", "2i", 0.3456, 0.6464, 0.9039], ["C", "2i", 0.3975, 0.6803, 0.0188], ["H", "2i", -0.0267, 0.1971, 0.8889], ["H", "2i", 0.1105, 0.552, 0.7021], ["H", "2i", 0.2115, 0.5767, 0.5272], ["H", "2i", 0.3042, 0.6449, 0.4122], ["H", "2i", 0.3364, 0.0599, 0.6042], ["H", "2i", 0.34, 0.5637, 0.177], ["H", "2i", 0.3458, 0.0998, 0.751], ["H", "2i", 0.3934, 0.3027, 0.6729], ["H", "2i", 0.4037, 0.3378, 0.4488], ["H", "2i", 0.5165, 0.8164, 0.0539], ["O", "2i", 0.0475, 0.707, 0.6032], ["N", "2i", 0.0255, 0.2599, 0.6925], ["N", "2i", 0.1436, 0.4463, 0.7383], ["N", "2i", 0.1764, 0.8059, 0.3225], ["N", "2i", 0.2393, 0.9897, 0.3627], ["N", "2i", 0.2837, 0.3769, 0.4381], ["N", "2i", 0.321, 0.5736, 0.4785], ["Cl", "2i", 0.0272, 0.1891, 0.1224], ["Cl", "2i", 0.475, 0.8153, 0.8176]], "relaxed_in": "r²SCAN+rVV10", "starting_structure": "a measured one from the Crystallography Open Database"}, "values": {"r²SCAN_gap_without_the_coupling_eV": 3.59, "r²SCAN_gap_with_the_coupling_eV": 3.59, "valence_top_at": "zone-boundary point k = (0, 0.5, 0)", "conduction_bottom_at": "near k = (−0.04, 0.17, 0.12)", "valence_spin_splitting_meV": 0, "valence_spin_splitting_coefficient_α_eV_Å": 0, "conduction_spin_splitting_meV": 0, "conduction_spin_splitting_coefficient_α_eV_Å": 0}, "ground_state": {"method": "r²SCAN+rVV10", "program": "dft", "energy_above_hull_meV_per_atom": 357, "magnetic_order": "none"}, "notes_on_the_results": {"notes": ["Without the coupling, neither edge is a threefold level that lies clear of the other bands, so no split-off energy is given."]}, "run_times": {"this_property": ["r²SCAN single point, 2 runs (58 atoms): 13 s (18 k-points) and 29 s (75 k-points) on 16 vCPUs (Intel Xeon).", "r²SCAN single point with band energies, 2 runs (58 atoms, 18 k-points): 12 s (bands at 38 k-points) and 71 s (bands at 94 k-points) on 16 vCPUs.", "r²SCAN+SOC single point with band energies (58 atoms, 18 k-points, with a search for the band edges over many further k-points): 63 s on 16 vCPUs (Intel Xeon).", "Together these used 50 vCPU-minutes."]}}